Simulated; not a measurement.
{"material": "monolayer PdSe₂ on Ru(0001)", "family": "contacts to monolayer semiconductors", "design": {"channel": "PdSe2", "contact": "Ru", "face": null}, "method": "r²SCAN+rVV10 with PAW at 420 eV and 0.1 eV of Gaussian smearing relaxes one sheet on a slab at least 6.5 Å thick, from a structure that the learned potential PET-MAD has chosen and relaxed. A metal's values are the mean of two thicknesses. The free sheet's band edges are HSE06's, with spin–orbit shifts from r²SCAN in VASP.", "check_against_measurements": {"summary": "Against published spectra of 18 monolayers on clean conductors (such as those of Bruix et al.), hole barriers were 0.20 eV off (root mean square, and 0.64 at worst), and the change from one channel to another 0.13 eV off, while three monolayer transistors' electron barriers (Xing et al. and Liu et al.) were 0.16 to 0.63 eV under the calculated ones. The change from one contact to another is much less sure: in those spectra it was 0.23 eV off, no better than predicting no change (0.20), and in devices, mostly of thicker flakes that were calculated as one sheet, it was 0.34 eV off against 0.42, a gain that rests on one laboratory's series, with only 5 of 14 large calculated changes measured at half their size or more. One more measured contact gave no result, as its relaxation didn't settle. A later comparison, with one spectrum each of MoSSe, WSSe, PtTe₂, phosphorene, arsenene and PbI₂ (such as that of Sakano et al.), was worse: their hole barriers were 0.38 eV off (0.73 for phosphorene), and a change of channel 0.41 eV, against 0.73 for predicting none. Beyond those, only the dichalcogenides of Mo and W, PtSe₂, InSe and GaSe were compared. The other properties, the metallic compounds and most of the other contacts weren't.", "properties": {"electron barrier": {"bar": "missed, with an error of 0.23 eV in a change of contact in spectra, against 0.20 for predicting no change, though it met the bar in devices and, over all the spectra, for a change of channel", "least_change_taken_as_resolved": "0.45 eV"}, "hole barrier": {"bar": "missed, with an error of 0.23 eV in a change of contact in spectra, against 0.20 for predicting no change, though it met the bar in devices and, over all the spectra, for a change of channel", "least_change_taken_as_resolved": "0.45 eV"}}, "failed": {"a barrier's change between two contacts, against spectra": "an error in a change of 0.23 eV, against a bar of 0.40 and 0.20 for predicting no change, though it beat that against devices"}}, "no_result": "The atoms were still rearranging after 53 steps of relaxation.", "run_times": ["starting structure from the learned potential PET-MAD, 2 runs (129 to 150 atoms): 103 to 111 s each on 16 vCPUs (AMD EPYC).", "r²SCAN+rVV10 relaxation in our DFT code, 6 runs (129 to 150 atoms): 2,548 to 5,975 s each on 60 vCPUs (AMD EPYC, Intel Xeon)."]}